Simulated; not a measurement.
{"formula": "CaLa2Au", "space_group": "P4mm", "property": "plasma frequency and Fermi velocity", "method": {"name": "r²SCAN", "program": "The DFT code and BoltzTraP2 26.3.1", "known_error": "In our tests on 28 metals, its plasma frequencies missed the measured ones by 13% in the median and were mostly too high, most of all in the magnets Fe and FeSn, at 1.7 and 2.6 times the measured."}, "notes": ["BoltzTraP2 interpolated the bands from 1586 irreducible k-points. The sums over the Fermi surface are at 300 K, without spin–orbit coupling. The plasma frequency is Drude's, unscreened. All electrons are taken to have one mean free path λ, which isn't calculated. Correlations that make electrons heavier are left out.", "These are the figures of the magnetic order that is given, and can change much with that order.", "The remaining notes are on the crystal's structure and ground state.", "r²SCAN can give a metal moments that are too large, or that the real one lacks, and can choose the wrong order."], "caution": "The crystal's structure or ground state is in some doubt; see the notes after the results.", "structure": {"cell": {"a": 3.738, "c": 9.264}, "sites": [["Ca", "1a", 0, 0, 0], ["La", "1a", 0, 0, 0.3859], ["La", "1b", 0.5, 0.5, 0.6727], ["Au", "1b", 0.5, 0.5, 0.1892]], "relaxed_in": "r²SCAN", "starting_structure": "a calculated one from the Alexandria database"}, "values": {"plasma_frequency_eV": 2.58, "rms_fermi_velocity_1e5_m_per_s": 3.02, "resistivity_times_mean_free_path_1e-16_ohm_m2": 24.6, "lowest_plasma_frequency_eV": 2.11, "highest_plasma_frequency_eV": 2.78, "resistivity_times_mean_free_path_along_best_axis_1e-16_ohm_m2": 21.5, "resistivity_times_mean_free_path_along_worst_axis_1e-16_ohm_m2": 34.7}, "ground_state": {"method": "r²SCAN", "program": "dft", "energy_above_hull_meV_per_atom": 77, "magnetic_order": "antiferromagnetic"}, "notes_on_the_results": {"notes": ["The plasma frequency is 2.78 eV in the ab plane and 2.11 along c, with a root mean square of 2.58. On their own k-mesh, these sums have 0.90 states per eV and atom at the Fermi level.", "The resistivity times λ is 21.5 × 10⁻¹⁶ Ω m² in the ab plane and 34.7 along c, with a harmonic mean of 24.6.", "The remaining notes are on the crystal's structure and ground state.", "In its magnetic order, a distortion strains the crystal by up to 0.3% and shifts atoms by up to 0.02 Å, which is averaged out in the structure that is given."]}, "run_times": {"this_property": ["r²SCAN single point with band energies, 8 runs (8 atoms, 980 k-points, spin-polarised): from 3.7 min (bands at 217 k-points) to 6.7 min (bands at 793 k-points) on 16 vCPUs (Intel Xeon), summing to 42 min.", "BoltzTraP2, band interpolation and Boltzmann transport, 4 runs (8 atoms, 14 bands): from 3 s (84 irreducible k-points) to 12 s (1,586 irreducible k-points) on 4 vCPUs (AMD EPYC), summing to 24 s.", "Together these used 11 vCPU-hours."]}}